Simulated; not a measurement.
{"formula": "Pd3Cu4Au4", "space_group": "Immm", "property": "band gap", "method": {"name": "HSE06, without phonons or spin–orbit coupling", "program": "dft", "known_error": "In our tests HSE06 closed several narrow gaps, of up to 0.3 eV, and an optical one of 0.75 eV. A zero can also be false where the real crystal has a lower symmetry."}, "values": {"band_gap_eV": 0.0, "band_gap_with_spin_orbit_eV": null}, "structure": {"cell": {"a": 2.845, "b": 3.64, "c": 31.221}, "sites": [["Pd", "2a", 0, 0, 0], ["Pd", "4i", 0, 0, 0.3626], ["Cu", "4i", 0, 0, 0.0945], ["Cu", "4i", 0, 0, 0.2708], ["Au", "4i", 0, 0, 0.1871], ["Au", "4i", 0, 0, 0.4502]], "relaxed_in": "r²SCAN", "starting_structure": "a calculated one from the Alexandria database"}, "ground_state": {"method": "r²SCAN", "program": "dft", "energy_above_hull_meV_per_atom": 38, "band_gap_eV": 0.0, "band_gap_with_spin_orbit_eV": 0.0, "magnetic_order": "none"}, "notes_on_the_results": {"notes": ["HSE06 with spin–orbit coupling wasn't run, since so plain a metal would have no gap with it either."]}, "run_times": {"this_property": ["HSE06 single point with band energies (11 atoms, 144 k-points, bands at 12 k-points): 47 s on 16 vCPUs (Intel Xeon)."]}}